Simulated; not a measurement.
{"formula": "Tl3MnPu2Se6", "space_group": "C2/m", "property": "band gap", "method": {"name": "HSE06, without phonons or spin–orbit coupling", "program": "dft", "known_error": "In our tests HSE06 left no gap in two magnets that are measured to have one of about 1 eV or more."}, "notes": ["The calculation keeps the crystal's symmetry, so it could miss a gap that needs orbitals or charges to order, or atoms to pair.", "The remaining notes are on the crystal's structure and ground state.", "A partly filled 5f shell has several states in r²SCAN, and a calculation can end in one that is up to 0.1 eV per atom above the lowest, with another gap and another ranking of the magnetic orders.", "r²SCAN puts the filled 5f levels of plutonium too high and the empty ones too low, which can close a gap, and then makes its magnetic order unreliable.", "Without a U, r²SCAN+rVV10 can turn an insulating sulfide or selenide with moments into a metal, as r²SCAN did GaV₄S₈ in our tests, though most such metals had no gap in HSE06 either.", "r²SCAN+rVV10 can give a metal moments that are too large, or that the real one lacks, and can choose the wrong order."], "caution": "The crystal's structure or ground state is in some doubt; see the notes after the results.", "values": {"band_gap_eV": 0.0}, "structure": {"cell": {"a": 7.076, "b": 12.367, "c": 8.013, "beta": 107.6}, "sites": [["Tl", "2a", 0, 0, 0], ["Tl", "4g", 0, 0.3293, 0], ["Mn", "2d", 0, 0.5, 0.5], ["Pu", "4h", 0, 0.1657, 0.5], ["Se", "4i", 0.2454, 0, 0.7081], ["Se", "8j", 0.2269, 0.3402, 0.6997]], "relaxed_in": "r²SCAN+rVV10", "starting_structure": "a calculated one from the Alexandria database"}, "ground_state": {"method": "r²SCAN+rVV10", "program": "dft", "energy_above_hull_meV_per_atom": 19, "band_gap_eV": 0.0, "band_gap_with_spin_orbit_eV": 0.0, "magnetic_order": "ferromagnetic", "kind_of_order_is_decided_in_this_method": false}, "notes_on_the_results": {"notes": ["The valence and conduction bands overlap, by at least 0.52 eV.", "Neither spin has a gap at the Fermi level in HSE06.", "The remaining notes are on the crystal's structure and ground state.", "The ground state's moments on plutonium are the spins alone, without the orbital moments that spin–orbit coupling brings. The real moments on plutonium, and their order, may be quite different, or they may vanish.", "The magnetic order is undecided, since the lowest states are too close to rank with confidence.", "Spin–orbit coupling takes the ground state's density of states at the Fermi level from 0.27 to 0.42 per eV per atom."]}, "run_times": {"this_property": ["HSE06 single point with band energies (12 atoms, 48 k-points, bands at 8 k-points, spin-polarised): 20 min on 16 vCPUs (Intel Xeon).", "HSE06 single point with band energies, 3 runs (12 atoms, 48 k-points, bands at 8 k-points, spin-polarised): 16 to 17 min each on 32 vCPUs (Intel Xeon), summing to 48 min.", "PBEsol+U single point, 3 runs (12 atoms, 8 k-points, spin-polarised): 39 to 73 s each on 4 vCPUs (Intel Xeon), summing to 2.5 min.", "PBEsol+U search for the lowest filling of the orbitals (12 atoms, 8 k-points, spin-polarised, light settings): 4.0 min on 4 vCPUs (Intel Xeon).", "Together these used 31 vCPU-hours."]}}